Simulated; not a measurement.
{"formula": "C12H22N6O10", "space_group": "P-1", "property": "relaxed structure and formation energy", "method": {"name": "r²SCAN+rVV10", "program": "dft", "known_error": "On molecular and organic crystals with hydrogen in our tests, none with a Hubbard U, it put 14 formation energies 0.1 eV per atom below their measured enthalpies, and made volumes 5% too small, on average. Its competing phases and elements may have used any of our builds. Put on one zero, their energies agreed within 0.13 meV per atom in nine of ten, but about one magnetic run in fifty ended in another state."}, "notes": ["The hull is built from a list of measured and predicted phases of these elements, in the same method. Most of those were relaxed by a learned potential and then loosely by DFT, which in a few left the potential's cell as it was.", "The formation energy leaves out zero-point energy, which matters with so much hydrogen, and in our tests those of compounds rich in N–H bonds lay 0.06 to 0.19 eV per atom below their measured enthalpies.", "The cohesive energy is relative to free atoms, and not to free molecules.", "An organic compound can lie far above the hull and still keep, since its bonds change only over high barriers.", "The groups are judged by their atoms' distances, and leave out bonds to metals.", "A label such as C1 counts that element's sites, in the structure's order.", "The formation energy is relative to graphite, H₂ molecules, O₂ molecules and N₂ molecules.", "Our list of phases has no other structure of this formula, so none was compared.", "In a crystal of molecules, the gap in r²SCAN+rVV10 was typically 35 to 45% narrower than by G₀W₀ in our tests."], "values": {"formation_energy_eV_per_atom": -0.258, "energy_above_hull_meV_per_atom": 449, "cohesive_energy_eV_per_atom": 4.28, "band_gap_eV": 2.88, "gap_is_direct": false, "least_direct_gap_eV": 2.9, "density_g_per_cm3": 1.58, "volume_Å3_per_atom": 8.62, "magnetic_order": "none", "covalent_groups_of_non_metals_per_formula_unit": {"C4H10N2O8": 1, "C4H4N2": 2, "H2O": 2}, "dimensions_of_bonding": 0, "is_polar": false, "nearest_neighbours_Å": {"H–O": 0.98, "H–N": 1.02, "C–H": 1.08, "C–N": 1.33, "C–O": 1.44}, "neighbours": {"C1 and C2": "1 H at 1.09 Å, 1 N at 1.42 Å, 1 O at 1.44 Å and 1 C at 1.52 Å", "C3, C4, C5 and C6": "1 H at 1.08 to 1.09 Å, 1 N at 1.33 Å and 1 C at 1.39 Å (N–C–C 121 to 122°)", "H1 and H3": "1 O at 0.98 Å, facing 1 N at 1.80 to 1.97 Å (O–H···N 158 to 176°)", "H2, H4, H6, H7, H10 and H11": "1 C at 1.08 to 1.09 Å", "H5": "1 O at 1.00 Å, facing 1 N at 1.71 Å (O–H···N 173°)", "H8": "1 O at 1.01 Å, facing 1 O at 1.56 Å (O–H···O 174°)", "H9": "1 N at 1.02 Å, facing 1 O at 1.91 Å (N–H···O 175°)", "O1 and O5": "1 H at 1.00 to 1.01 Å and 1 O at 1.45 to 1.46 Å", "O2": "2 H at 0.98 Å (109° apart)", "O3 and O4": "1 C at 1.44 Å and 1 O at 1.45 to 1.46 Å (C–O–O 106 to 107°)", "N1": "1 H at 1.02 Å and 2 C at 1.42 Å (C–N–C 119°)", "N2 and N3": "2 C at 1.33 Å (117 to 118° apart)"}, "lowest_mixture_of_other_formulas": [{"formula": "NH4CH2O2N", "space_group": "Ibam", "share_of_atoms": 0.44, "formation_energy_eV_per_atom": -0.731, "structure_is_from": "the Materials Project"}, {"formula": "NH4HCO3", "space_group": "Pccn", "share_of_atoms": 0.4, "formation_energy_eV_per_atom": -0.965, "structure_is_from": "the Materials Project"}, {"formula": "C", "share_of_atoms": 0.16}], "energy_above_that_mixture_meV_per_atom": 449}, "structure": {"cell": {"a": 6.081, "b": 7.124, "c": 10.116, "alpha": 97.91, "beta": 96.54, "gamma": 90.49}, "sites": [["C", "2i", 0.0352, 0.1141, 0.1306], ["C", "2i", 0.1932, 0.966, 0.9299], ["C", "2i", 0.2553, 0.6706, 0.4811], ["C", "2i", 0.3841, 0.2465, 0.6287], ["C", "2i", 0.427, 0.6737, 0.2929], ["C", "2i", 0.444, 0.7496, 0.5601], ["H", "2i", 0.02, 0.6005, 0.2159], ["H", "2i", 0.0201, 0.2548, 0.1866], ["H", "2i", 0.0826, 0.3257, 0.9188], ["H", "2i", 0.1082, 0.6406, 0.5268], ["H", "2i", 0.1459, 0.0965, 0.4051], ["H", "2i", 0.2379, 0.2105, 0.6728], ["H", "2i", 0.2841, 1.0068, 0.8507], ["H", "2i", 0.2805, 0.5819, 0.8797], ["H", "2i", 0.323, 0.1943, 0.0632], ["H", "2i", 0.419, 0.6462, 0.1843], ["H", "2i", 0.4497, 0.78, 0.6686], ["O", "2i", 0.0221, 0.0278, 0.3425], ["O", "2i", 0.0967, 0.4227, 0.8608], ["O", "2i", 0.1357, 0.9936, 0.2225], ["O", "2i", 0.3192, 0.8242, 0.9922], ["O", "2i", 0.3899, 0.6901, 0.8843], ["N", "2i", 0.1754, 0.1266, 0.0284], ["N", "2i", 0.2467, 0.632, 0.3478], ["N", "2i", 0.3759, 0.209, 0.4954]], "relaxed_in": "r²SCAN+rVV10", "before_relaxation": {"source": "a measured one from the Crystallography Open Database", "space_group": "P-1", "cell": {"a": 6.154, "b": 7.305, "c": 10.336, "alpha": 97.73, "beta": 95.97, "gamma": 91.42}, "sites": [["C", "2i", 0.0395, 0.1149, 0.1263], ["C", "2i", 0.1896, 0.9614, 0.9296], ["C", "2i", 0.2583, 0.6716, 0.4815], ["C", "2i", 0.3842, 0.2393, 0.6226], ["C", "2i", 0.4304, 0.685, 0.2997], ["C", "2i", 0.4426, 0.7464, 0.56], ["H", "2i", 0.008, 0.6, 0.209], ["H", "2i", 0.031, 0.236, 0.1742], ["H", "2i", 0.088, 0.339, 0.912], ["H", "2i", 0.128, 0.643, 0.519], ["H", "2i", 0.131, 0.093, 0.388], ["H", "2i", 0.26, 0.206, 0.6583], ["H", "2i", 0.27, 0.992, 0.8575], ["H", "2i", 0.289, 0.6, 0.8874], ["H", "2i", 0.298, 0.174, 0.051], ["H", "2i", 0.429, 0.668, 0.2075], ["H", "2i", 0.44, 0.768, 0.651], ["O", "2i", 0.0204, 0.0359, 0.3353], ["O", "2i", 0.0958, 0.4177, 0.8578], ["O", "2i", 0.1346, 0.9979, 0.2172], ["O", "2i", 0.3092, 0.8225, 0.992], ["O", "2i", 0.382, 0.6931, 0.8848], ["N", "2i", 0.1782, 0.1212, 0.0244], ["N", "2i", 0.2499, 0.6394, 0.3509], ["N", "2i", 0.3769, 0.2082, 0.4922]]}}, "measured": ["Measured at 120 K: a = 6.154 Å, b = 7.305 Å, c = 10.336 Å, α = 97.73°, β = 95.97° and γ = 91.42° (Churakov et al., Acta Crystallographica E, 2006; COD 2209295). The relaxed volume is 5.8% smaller. In the measured cell, the relaxed fractional coordinates put every atom but H within 0.11 Å of its measured place, and every H within 0.27 Å. A measured place of H is often rough, above all where it was found with X-rays, which hardly see H and put it too near the atom that it is bonded to."], "notes_on_the_results": {"notes": ["DFT reaches this structure both by itself and after a learned potential has taken the relaxation's first steps. No distortion of lower symmetry was looked for, except any that an order of spins or orbitals brings, so the crystal may be unstable against one.", "Its volume ends 6% smaller than in the measured structure from which it began. The calculation leaves out thermal and zero-point expansion.", "The strongest bonds, judged by their lengths, form separate C₄H₁₀O₈N₂, C₄H₄N₂ and H₂O groups, and the shortest contact between those is H–O at 1.56 Å. Between atoms other than H it is O–O at 2.57 Å.", "No moments survive from a start with parallel spins.", "The band gap is indirect, from Γ to the zone-boundary point k = (0, 0.5, 0). The least direct gap lies at the zone-boundary point k = (0, 0.5, 0). Here k is in the reciprocal axes of the conventional cell."]}, "run_times": {"relaxation_and_ground_state": ["The learned potential PET-MAD, first guess at the structure, which DFT may not use (50 atoms): 47 s on 4 vCPUs (AMD EPYC).", "r²SCAN+rVV10 single point, 2 runs (50 atoms, 24 k-points, spin-polarised): 21 to 22 s each on 16 vCPUs (Intel Xeon).", "r²SCAN+rVV10 relaxation, 5 runs (50 atoms): from 6 s (24 k-points, 2 steps) to 41 s (24 k-points, 15 steps) on 16 vCPUs, summing to 1.9 min.", "r²SCAN+rVV10 single point with band energies, 2 runs (50 atoms, 24 k-points): 24 s (bands at 46 k-points) and 62 s (bands at 113 k-points) on 16 vCPUs (Intel Xeon).", "Together these used 68 vCPU-minutes."]}}